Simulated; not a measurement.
{"formula": "BeIBr", "space_group": "Ima2", "property": "orbital make-up of the electronic states", "method": {"name": "r²SCAN+rVV10, with Löwdin's projections of the states", "program": "our DFT code", "known_error": "In our tests on 61 crystals, our DFT code and VASP agreed within 0.05 eV on a centre and 1 point on a share nine times in ten, but another choice of orbitals often changes a share by 10 to 60% of itself, and typically moves a centre by 0.1 eV, or by 0.3 for an early metal's d and 0.7 for a metal's p."}, "notes": ["Our DFT code projects the states on free atoms' orbitals, made orthogonal by Löwdin's method, and our own script averages over energy, so counts and shares are approximate.", "A shell's centre is the mean energy of the middle 80% of its filled states, over all its element's atoms, and its marks are the means around their 10% and 90% points. Its count includes its share of the bonds, so a formally empty shell has one too.", "Energies are from the valence-band top, and states are counted down to −17 eV. A shell may have gaps between its marks, so its centre is a mean and needn't be a level. Weight in a distant band can pull a mark far out, and the centre too.", "The shares of the highest filled and the lowest empty state are means over any states that are degenerate with them. Those within 0.3 eV can differ, since a flatter band nearby can outweigh that state.", "These states are calculated without spin–orbit coupling, which would split Br 4p and I 5p.", "The remaining notes are on the crystal's structure and ground state.", "The gap of a halide in r²SCAN+rVV10 is typically 25 to 35% too narrow, by our tests.", "With spin–orbit coupling a gap in r²SCAN+rVV10 is usually too narrow, so it needn't be nearer the real one than the gap without."], "caution": "Some of these results are doubtful; see the notes after them.", "values": {"filled_shells": {"I 5p": {"electrons_per_atom": 5.1, "centre_eV": -1.32, "lower_mark_eV": -3.6, "upper_mark_eV": -0.2}, "Br 4p": {"electrons_per_atom": 5.2, "centre_eV": -2.46, "lower_mark_eV": -4.3, "upper_mark_eV": -0.8}}, "shares_within_0.3_eV_of_the_valence_band_top_percent": {"I 5p": 87, "Br 4p": 11, "the rest": 2}, "shares_within_0.3_eV_of_the_conduction_band_bottom_percent": {"I 5p": 9, "Br 4p": 6, "the rest": 85}, "shares_of_the_highest_filled_state_percent": {"I 5p": 93, "Br 4p": 6, "the rest": 1}, "shares_of_the_lowest_empty_state_percent": {"Br 4p": 6, "I 5p": 5, "the rest": 88}}, "structure": {"cell": {"a": 5.757, "b": 5.914, "c": 10.799}, "sites": [["Be", "4a", 0, 0, 0], ["I", "4b", 0.25, 0.2379, 0.1239], ["Br", "4b", 0.25, 0.6942, 0.3896]], "relaxed_in": "r²SCAN+rVV10", "starting_structure": "a calculated one from the Open Quantum Materials Database"}, "ground_state": {"method": "r²SCAN+rVV10", "program": "our DFT code", "energy_above_hull_meV_per_atom": 13, "magnetic_order": "none"}, "notes_on_the_results": {"notes": ["The rest of the states lies in shells that aren't named, such as most elements' outer s, or in no orbital, as between the atoms. At the conduction-band bottom it is so large that the named shells are a poor description."]}, "run_times": {"this_property": ["Our DFT code, r²SCAN+rVV10 single point with density of states (6 atoms, 5×5×5 k-mesh, 11×11×11 k-mesh for the density of states): 17 s on 16 vCPUs (Intel Xeon)."]}}